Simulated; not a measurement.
{"formula": "K2Mn(PO4)2", "space_group": "P-3", "property": "refractive index and optical absorption", "method": {"name": "r²SCAN+U by independent particles, moved to HSE06's gap, without excitons, local fields, phonons or spin–orbit coupling", "program": "dft", "known_error": "We have no test on magnets, and in our tests on 54 other crystals with direct gaps over 1.2 eV, it missed the refractive index measured below the gap by 3% on average."}, "notes": ["In a magnet one shift for all transitions is crude, and those within an ion's own shell, which colour many such crystals, are missing.", "The onsets share the error of HSE06's gap. In our tests on 44 magnetic insulators of 3d metals, HSE06 missed the measured gap, mostly an edge of absorption, by 0.7 eV on average, and was usually too wide.", "Coordinates of k are in the reciprocal axes of the conventional cell.", "The remaining notes are on the crystal's structure and ground state.", "In our tests on oxides, the gap in r²SCAN with a U missed measured ones by 0.5 eV on average, and was about as often too wide as too narrow.", "r²SCAN+U can choose the wrong magnetic order, or give one to a crystal that really has none."], "caution": "The crystal's structure or ground state is in some doubt; see the notes after the results.", "values": {"refractive_index_at_long_wavelengths": 1.79, "electronic_permittivity": 3.19, "refractive_index_at_589_nm": 1.85, "refractive_index_at_589_nm_by_polarisation": {"across c": 1.86, "along c": 1.85}, "birefringence_at_long_wavelengths": 0.006, "birefringence_at_589_nm": 0.007, "abbe_number": 14, "onset_of_direct_absorption_at_1_per_μm_eV": 3.65, "onset_above_band_gap_eV": 0.05, "onset_of_direct_absorption_at_10_per_μm_eV": 3.67, "direct_absorption_at_589_nm_per_μm": 0, "efficiency_of_an_ideal_solar_cell_0.5_μm_thick_by_direct_absorption_percent": 0.7}, "structure": {"cell": {"a": 4.851, "c": 8.962}, "sites": [["K", "2d", "1/3", "2/3", 0.3551], ["Mn", "1a", 0, 0, 0], ["P", "2d", "1/3", "2/3", 0.8234], ["O", "2d", "1/3", "2/3", 0.6537], ["O", "6g", 0.0575, 0.3419, 0.8768]], "relaxed_in": "r²SCAN+U (U = 1.7 eV on Mn)", "starting_structure": "a calculated one from the Open Quantum Materials Database"}, "ground_state": {"method": "r²SCAN+U", "program": "dft", "energy_above_hull_meV_per_atom": 0, "magnetic_order": "ferromagnetic", "kind_of_order_is_decided_in_this_method": false}, "notes_on_the_results": {"notes": ["Every transition is moved up by 1.24 eV, which makes the least direct gap 3.65 eV, as in HSE06. The band gap in HSE06 is 3.60 eV, and without a phonon or the flip of a spin nothing is absorbed between the two.", "The transition across r²SCAN+U's least direct gap, at a point near k = (0.02, 0.42, 0.27), is weak: its Kane energy 2|p|²/m is 0.04 eV, as a mean over polarisations (0.02 across c and 0.08 along c). No transition at that point up to 3.0 eV higher has a mean Kane energy of 1 eV. But absorption is strong just above that gap, so the transition across the least direct gap doesn't describe the edge.", "Up to 11 eV, the mean ε₂, smoothed by 0.1 eV, has 6 peaks, of which the lowest in energy and the most prominent are 3.1 at 3.8 eV, 1.7 at 4.3 eV, 4.2 at 5.1 eV and 1.9 at 7.1 eV.", "The remaining notes are on the crystal's structure and ground state.", "The magnetic order is undecided, since the lowest states are too close to rank with confidence."]}, "run_times": {"this_property": ["HSE06 single point with band energies (13 atoms, 48 k-points, bands at 6 k-points, spin-polarised): 30 s on 16 vCPUs (Intel Xeon).", "r²SCAN+U single point with independent-particle optics (13 atoms, 288 k-points, 92 bands, k·p interpolation between the k-points, spin-polarised): 43 s on 16 vCPUs (Intel Xeon).", "r²SCAN+U single point with independent-particle optics (13 atoms, 288 k-points, 1 k-point for the optics, 25 empty bands, spin-polarised): 32 s on 16 vCPUs (Intel Xeon).", "Together these used 28 vCPU-minutes."]}}